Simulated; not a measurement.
{"formula": "Ca3Al4Si2", "space_group": "P-62m", "property": "orbital make-up of the electronic states", "method": {"name": "r²SCAN, with Löwdin's projections of the states", "program": "our DFT code", "known_error": "In our tests on 61 crystals, our DFT code and VASP agreed within 0.05 eV on a centre and 1 point on a share nine times in ten, but another choice of orbitals often changes a share by 10 to 60% of itself, and typically moves a centre by 0.1 eV, or by 0.3 for an early metal's d and 0.7 for a metal's p."}, "notes": ["Our DFT code projects the states on free atoms' orbitals, made orthogonal by Löwdin's method, and our own script averages over energy, so counts and shares are approximate.", "A shell's centre is the mean energy of the middle 80% of its filled states, over all its element's atoms, and its marks are the means around their 10% and 90% points. Its count includes its share of the bonds, so a formally empty shell has one too.", "Energies are from the Fermi level, and states are counted down to −17 eV. A shell may have gaps between its marks, so its centre is a mean and needn't be a level. Weight in a distant band can pull a mark far out, and the centre too.", "Densities of states are of both spins, and are converged to about 5%, except beside narrow peaks and in dips. Those at the Fermi level are averaged over about 0.1 eV, so beside a steep edge they take in its tail.", "The rest of the states lies in shells that aren't named, such as most elements' outer s, or in no orbital, as between the atoms. Most metals' empty p shells aren't projected on, so their neighbours' counts and shares take in part of that weight.", "The empty d shell of Ca is projected on for the shares, and not for the counts.", "The d shell of Ca is wide enough to take in part of the neighbours' states, so its weight at the Fermi level can be too high."], "values": {"filled_shells": {"Al 3p": {"electrons_per_atom": 2.4, "centre_eV": -3.4, "lower_mark_eV": -7.7, "upper_mark_eV": -0.9}, "Si 3p": {"electrons_per_atom": 3.6, "centre_eV": -2.49, "lower_mark_eV": -5.1, "upper_mark_eV": -1.1}}, "states_at_the_fermi_level_per_eV_per_atom": 0.4, "mean_states_per_eV_per_atom_in_ranges_from_the_fermi_level": {"−1.5 to 0 eV": 0.31, "−0.3 to 0 eV": 0.38, "0 to 0.3 eV": 0.36, "0 to 1.5 eV": 0.42}, "shares_at_the_fermi_level_percent": {"Al 3p": 34, "Ca 3d": 28, "Si 3p": 16, "the rest": 22}, "states_at_the_fermi_level_per_eV_per_atom_of_its_element": {"Ca 3d": 0.34, "Al 3p": 0.3, "Si 3p": 0.29}}, "structure": {"cell": {"a": 7.002, "c": 4.424}, "sites": [["Ca", "3f", 0.4233, 0, 0], ["Al", "1a", 0, 0, 0], ["Al", "3g", 0.7545, 0, 0.5], ["Si", "2d", "1/3", "2/3", 0.5]], "relaxed_in": "r²SCAN", "starting_structure": "a calculated one from the Alexandria database"}, "ground_state": {"method": "r²SCAN", "program": "our DFT code", "energy_above_hull_meV_per_atom": 22, "magnetic_order": "none"}, "notes_on_the_results": {"notes": ["Within 1.5 eV of the Fermi level the density of states, per eV and atom and averaged over about 0.1 eV, is highest (0.82) at the lower end of that range. Within 1.5 eV of the Fermi level it is lowest (0.19) at −0.80 eV."]}, "run_times": {"this_property": ["Our DFT code, r²SCAN single point with density of states, 2 runs (9 atoms, 288 k-points, 1,815-point k-mesh for the density of states): 13 to 14 s each on 16 vCPUs (AMD EPYC).", "Of these, the runs added for the analysis of the shells (methods run: r²SCAN) used 3.7 vCPU-minutes.", "Of these, the runs added for the analysis of the Fermi level (methods run: r²SCAN) used 3.5 vCPU-minutes.", "A calculation may also rest on runs that weren't added for it."]}}